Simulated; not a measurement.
{"formula": "MnGa4O8", "space_group": "C2/m", "property": "lattice thermal conductivity", "of": {"temperature_K": 600}, "method": {"name": "the phonons' Boltzmann equation with three-phonon, four-phonon and isotope scattering but none by spins, and wave-like tunnelling between branches, on forces from r²SCAN+U", "program": "The DFT code, phono3py 4.13 and FourPhonon 1.3, with our own scripts for the force constants", "known_error": "In our test of r²SCAN near 300 K on 44 crystals that are bonded in three dimensions, it lay typically 13% above single crystals' measured values and 50% above polycrystals', and one in ten was off by a factor of 2. None of those was a metal or a magnet, or held hydrogen."}, "notes": ["The crystal is taken as perfectly ordered, and any mixing of its elements on one kind of site, as in a solid solution, would usually lower the conductivity, and greatly if their masses differ widely.", "The conductivity is a mean over directions, for the perfect lattice as it is at 0 K, whether or not that survives to this temperature.", "The force constants were fitted to the forces in 108 randomly displaced supercells, with Born charges found by perturbation theory with PBEsol+U, on the crystal as relaxed in that, with a U of 3.9 eV on Mn.", "The forces are those of the ferromagnetic state that was calculated, at 0 K. Heat that the spins carry is left out, and so is their scattering of phonons. That scattering would lower the lattice's part, above all where the spins are disordered. In our test at 300 K, MnF₂, MnO and MnTe, and NiO and Fe₂O₃ with a U, came out at 0.7 to 1.4 times their measured conductivities, but Cr₂O₃ at 3.4 times.", "The strongest bonds set the cubic forces' share, which says little of a loosely held atom.", "The carriers' medians are weighted by the heat that each mode carries, and that of the free path needn't be the product of the other two. These medians follow whichever modes still carry the heat, so more scattering can raise them.", "The carriers' speed along a direction is only its part that way, and the figures that name no direction are of the mean.", "Branches are counted from the lowest at each wavevector.", "The phonons' mesh has 510 wavevectors, and a listed mode's share of the heat is that of all its equivalent wavevectors together. The modes nearest Γ also stand for the longer waves that the mesh misses, so their shares, and those of the lowest frequencies, depend on the mesh.", "Tunnelling between branches is in the conductivity, and is left out of the shares of the heat and of the medians.", "An element's sites are numbered in the order in which the structure lists them.", "The heat capacity and the diffusivity too are the vibrations' alone.", "Wavevectors q are in the reciprocal axes of the conventional cell.", "The remaining notes are on the crystal's structure and ground state.", "In our tests on oxides, the gap in r²SCAN with a U missed measured ones by 0.5 eV on average, and was about as often too wide as too narrow.", "r²SCAN+U can choose the wrong magnetic order, or give one to a crystal that really has none."], "caution": "The crystal's structure or ground state is in some doubt; see the notes after the results.", "values": {"conductivity_W_per_m_K": 8.0, "conductivity_by_axis_W_per_m_K": {"a": 4.9, "b": 12, "c": 6.6}, "principal_conductivities_W_per_m_K": [4.9, 7.0, 12], "isotopically_pure_conductivity_W_per_m_K": 8.0, "conductivity_in_100_nm_grains_W_per_m_K": 5.7, "conductivity_by_axis_within_one_100_nm_grain_W_per_m_K": {"a": 3.4, "b": 9.3, "c": 4.2}, "frequency_below_which_heat_is_carried_in_100_nm_grains_cm-1": {"50%": 111, "90%": 287}, "percent_of_heat_by_the_lowest_three_branches_in_100_nm_grains": 57, "lattice_thermal_diffusivity_mm2_per_s": 2.3, "isochoric_heat_capacity_MJ_per_m3_K": 3.47, "heat_carriers": {"median_free_path_nm": 27, "median_speed_km_per_s": 3.7, "median_lifetime_ps": 6.7, "percent_of_heat_capacity_that_carries_half_the_heat": 0.83}, "heat_carriers_along_the_best_direction": {"median_speed_km_per_s": 2.8, "median_lifetime_ps": 3.8, "percent_of_heat_capacity_that_carries_half_the_heat": 1.4}, "heat_carriers_along_the_worst_direction": {"median_speed_km_per_s": 2.6, "median_lifetime_ps": 8.7, "percent_of_heat_capacity_that_carries_half_the_heat": 0.22}, "frequency_below_which_heat_is_carried_cm-1": {"50%": 84, "90%": 236}, "percent_of_heat_by_frequency_cm-1": {"0 to 50": 20, "50 to 100": 39, "100 to 150": 19, "150 to 200": 9, "200 to 250": 5, "250 to 300": 3, "300 to 350": 2, "over 350": 4}, "percent_of_heat_by_branch": {"1": 19, "2": 28, "3": 21, "4": 4, "5": 4, "6": 3, "7 to 39": 20}, "modes_that_carry_the_most_heat": [{"branch": 3, "at": "q = (0, 0, 1/5)", "equivalent_wavevectors": 2, "frequency_cm-1": 66, "speed_km_per_s": 7.3, "lifetime_ps": 29, "percent_of_heat": 4.7}, {"branch": 2, "at": "q = (1/3, 0, −1/5)", "equivalent_wavevectors": 2, "frequency_cm-1": 39, "speed_km_per_s": 4.0, "lifetime_ps": 62, "percent_of_heat": 3.3}, {"branch": 2, "at": "q = (0, 1/17, 0)", "equivalent_wavevectors": 2, "frequency_cm-1": 28, "speed_km_per_s": 4.3, "lifetime_ps": 83, "percent_of_heat": 3.1}, {"branch": 3, "at": "q = (1/3, 1/17, −1/5)", "equivalent_wavevectors": 4, "frequency_cm-1": 84, "speed_km_per_s": 7.3, "lifetime_ps": 9.6, "percent_of_heat": 2.6}, {"branch": 2, "at": "q = (0, 1/17, 1/5)", "equivalent_wavevectors": 4, "frequency_cm-1": 49, "speed_km_per_s": 4.4, "lifetime_ps": 27, "percent_of_heat": 2.5}, {"branch": 3, "at": "q = (0, 1/17, 0)", "equivalent_wavevectors": 2, "frequency_cm-1": 55, "speed_km_per_s": 8.2, "lifetime_ps": 18, "percent_of_heat": 2.5}, {"branch": 2, "at": "q = (1/3, 1/17, 0)", "equivalent_wavevectors": 4, "frequency_cm-1": 54, "speed_km_per_s": 4.2, "lifetime_ps": 25, "percent_of_heat": 2.3}, {"branch": 3, "at": "q = (0, 1/17, 1/5)", "equivalent_wavevectors": 4, "frequency_cm-1": 80, "speed_km_per_s": 7.0, "lifetime_ps": 8.1, "percent_of_heat": 2.0}], "heat_capacity_weighted_anharmonic_linewidth_percent_of_frequency": 2.8, "cubic_forces_at_classical_thermal_displacements_percent_of_harmonic": 20, "four_phonon_percent_of_heat_carrying_phonons_scattering": 10, "tunnelling_percent_of_conductivity": 7}, "structure": {"cell": {"a": 12.173, "b": 3, "c": 9.39, "beta": 124.56}, "sites": [["Mn", "2a", 0, 0, 0], ["Ga", "4i", 0.2415, 0, 0.6395], ["Ga", "4i", 0.4647, 0, 0.2835], ["O", "4i", 0.1104, 0, 0.6968], ["O", "4i", 0.1601, 0, 0.2186], ["O", "4i", 0.3543, 0, 0.5368], ["O", "4i", 0.4398, 0, 0.07]], "relaxed_in": "r²SCAN+U (U = 1.7 eV on Mn)", "starting_structure": "a calculated one, made by putting other elements into a structure from the Materials Project or the Crystallography Open Database and relaxing it with the learned potential PET-OMat"}, "ground_state": {"method": "r²SCAN+U", "program": "dft", "energy_above_hull_meV_per_atom": 4, "magnetic_order": "ferromagnetic", "kind_of_order_is_decided_in_this_method": false}, "notes_on_the_results": {"notes": ["The direction of the lowest principal value lies 8° from a.", "The conductivity would be 11% higher without four-phonon scattering, and 1% lower in the relaxation-time approximation.", "Our own correction for the longest sound waves, which phono3py's mesh samples poorly, gives 14% of the conductivity.", "The grains' walls are taken to scatter every phonon. The conductivity in grains includes 0.58 W/(m K) of tunnelling, which was calculated again with the walls' scattering added to the modes' widths. The values by axis within one grain include tunnelling.", "Tunnelling isn't calculated again for the mean values without four-phonon scattering and with one isotope of each element, but is held at 0.57 W/(m K).", "By the fitted force constants, the lowest optical mode at Γ is 111 cm⁻¹, moving the atoms mostly along b, with 84% of its kinetic energy on Ga (80% on Ga2) and 16% on O (14% on O1); and the lowest mode of the waves that double the cell, at q = (1, 0, 1/2), is 62 cm⁻¹, with 64% of its kinetic energy on Ga (42% on Ga1 and 22% on Ga2), 22% on O and 14% on Mn. A mode can be low because its atoms are heavy, so these shares needn't show which atom is held most loosely.", "A separate calculation of its harmonic spectrum, by frozen waves, found no imaginary mode at its own wavevectors.", "The remaining notes are on the crystal's structure and ground state.", "The magnetic order is undecided, since the lowest states are too close to rank with confidence."]}, "run_times": {"this_property": ["Drawing of randomly displaced supercells: 2 s on 4 vCPUs (Intel Xeon).", "r²SCAN+U single point, 86 runs (spin-polarised): from 9 s (65 atoms, 4 k-points) to 40 s (65 atoms, 2×2×2 k-mesh) on 16 vCPUs, summing to 24 min.", "r²SCAN+U single point, 26 runs (spin-polarised): from 17 s (52 atoms, 4 k-points) to 30 s (39 atoms, 2×2×2 k-mesh) on 4 vCPUs, summing to 11 min.", "PBEsol+U single point, 2 runs (13 atoms, spin-polarised): 9 s (81 k-points) and 19 s (240 k-points) on 4 vCPUs (AMD EPYC).", "PBEsol+U relaxation (13 atoms, 81 k-points, spin-polarised, 5 steps): 9 s on 16 vCPUs (AMD EPYC).", "PBEsol+U single point with band energies, 3 runs (13 atoms, 240 k-points, spin-polarised): from 11 s (bands at 132 k-points) to 11 s (bands at 15 k-points) on 16 vCPUs (AMD EPYC), summing to 33 s.", "PBEsol+U DFPT permittivity and Born charges with their ground state (13 atoms, 108 k-points, further k-points of its own for the field's response, spin-polarised): 30 s on 16 vCPUs (AMD EPYC).", "phono3py and FourPhonon, phonon Boltzmann transport with three-phonon scattering and randomly sampled four-phonon processes, after a fit of force constants to given forces (13 atoms, 510 three-phonon q-points): 4.0 min on 16 vCPUs (AMD EPYC).", "Together these used 8.7 vCPU-hours."]}}